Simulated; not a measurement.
{"formula": "Ce3TaO6Br3", "space_group": "P6_3/m", "property": "magnetic ordering temperature, exchange couplings and magnons", "method": {"name": "r²SCAN linear response, with a classical Monte Carlo", "program": "The DFT code and UppASD 6.0.2", "known_error": "Our tests had too few crystals with such spins to give its error, but a weak ferromagnet's temperature can be over ten times too high."}, "notes": ["These values belong to the calculated collinear order, which may well not be the real one, and another order would have others.", "The spins are turned slightly, with all the electrons free to relax, and the energy is mapped on E = −Σ J e·e over pairs of unit vectors, so a positive J favours parallel spins.", "The response is on a k-mesh of 243 points, with 272 empty bands and a smearing of 0.1 eV.", "The response leaves out the U with which the crystal was relaxed.", "The Curie–Weiss temperature is much rougher than an ordering temperature, and can have the wrong sign where couplings compete.", "The remaining notes are on the crystal's structure and ground state.", "r²SCAN+U can choose the wrong magnetic order, or give one to a crystal that really has none."], "caution": "Some of these results are doubtful; see the notes after them.", "values": {"curie_temperature_K": null}, "structure": {"cell": {"a": 9.55, "c": 5.521}, "sites": [["Ce", "6h", 0.4198, 0.0831, 0.25], ["Ta", "2c", "1/3", "2/3", 0.25], ["O", "12i", 0.1571, 0.5297, 0.018], ["Br", "6h", 0.0485, 0.8039, 0.25]], "relaxed_in": "r²SCAN+U (U = 1 eV on Ce)", "starting_structure": "a guess, made by putting other elements into another crystal's structure, and relaxing or resizing it with learned potentials"}, "ground_state": {"method": "r²SCAN+U", "program": "dft", "energy_above_hull_meV_per_atom": 0, "magnetic_order": "ferromagnetic", "kind_of_order_is_decided_in_this_method": false}, "notes_on_the_results": {"notes": ["Because of the f moments of Ce, none of the figures below is given as a value.", "An oxide or a halide without a gap is often a false metal, whose couplings can be far from the real crystal's.", "In this calculation it is a metal. Its spins are Ce 0.67 μB, with what they induce around them. Spin–orbit coupling is left out, and the functional describes the f moments of Ce badly, so what follows may be far from the truth.", "The chief couplings in meV, each with the first atom's number of such neighbours: Ce–Ce +0.31 (2 at 3.86 Å), +0.54 (2 at 4.11 Å), +0.12 (4 at 4.60 Å), +0.15 (2 at 6.30 Å), +0.16 (2 at 6.37 Å), +0.01 (4 at 8.15 Å).", "All of one atom's couplings add up to: Ce +2.89 meV. The model fades them out between 7 and 14 Å, and each sum is of the faded ones, though the chief couplings are given whole.", "In the model this order is stable against every small turn, so no spiral, canting or other order lies lower.", "In a classical Monte Carlo (UppASD) it orders at 8.5 K, against 11 K in mean field. Moments this small change their size as they turn, which the model leaves out, so the temperatures may be wrong by a factor of two or more. The Curie–Weiss temperature is +11 K.", "Magnons, by UppASD's linear spin-wave theory without anisotropy: their band is 12 meV wide, and the stiffness D of ħω = Dq² is 30 meV Å², the geometric mean of three principal values that run from 14 to 44. That is an exchange stiffness A of 0.11 pJ/m. The higher magnons would be broadened by the electrons' spin flips. The model holds these small moments at a fixed size, so its magnons may be far off.", "The remaining notes are on the crystal's structure and ground state.", "The magnetic order is undecided, since the lowest states are too close to rank with confidence.", "The ground state's Fermi level lies less than 0.1 eV below a gap of about 1.3 eV, with 2 holes between them for every 26 atoms.", "The crystal comes out as a metal with its U, which suits insulators: a U favours moments, and an order of charges or orbitals that would open a gap can be missed."]}, "run_times": {"this_property": ["r²SCAN single point (26 atoms, 45 k-points, spin-polarised, light settings): 93 s on 4 vCPUs (Intel Xeon).", "r²SCAN single point with exchange couplings (26 atoms, 243 k-points, spin-polarised): 53 min on 32 vCPUs (Intel Xeon).", "UppASD, classical Heisenberg Monte Carlo temperature scan with the model's ground state and spin waves (6 spins and 438 couplings per cell, supercells of some thousands of spins): 29 s on 16 vCPUs (AMD EPYC).", "Together these used 29 vCPU-hours."]}}